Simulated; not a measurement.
{"formula": "Rb3Li2PdF9", "space_group": "P-3m1", "property": "Bader charges", "method": {"name": "r²SCAN, with Bader's analysis of the density", "program": "our DFT code", "known_error": "In our tests on over 100 crystals, our DFT code's and VASP's mean charges of an element differed by 0.01 e in the median, and by about 0.3 e at most, in perchlorates, where our DFT code's match a calculation with all the electrons."}, "notes": ["Sites are numbered by element in the order of the structure's list, and are given only where an element's atoms differ by 0.05 e or more.", "A Bader charge is not an oxidation state: in a salt it's usually smaller, and in an alloy it also counts how the atoms share the space.", "Our own script averages the atoms' charges, and gives any maximum of the density on a bond between two like atoms of a non-metal or metalloid to those atoms.", "The remaining notes are on the crystal's structure and ground state.", "In our tests on compounds of Rh, Ir, Pd, Pt or Au with oxygen or a halogen, the gap in r²SCAN was typically 30 to 50% narrower than HSE06's, which may itself be too wide."], "structure": {"cell": {"a": 5.893, "c": 7.471}, "sites": [["Rb", "1a", 0, 0, 0], ["Rb", "2d", "1/3", "2/3", 0.315], ["Li", "2d", "1/3", "2/3", 0.9108], ["Pd", "1b", 0, 0, 0.5], ["F", "3e", 0.5, 0, 0], ["F", "6i", 0.154, 0.846, 0.6476]], "relaxed_in": "r²SCAN", "starting_structure": "a calculated one from the Alexandria database"}, "values": {"mean_charges_e": {"Rb": 0.91, "Li": 0.91, "Pd": 1.86, "F": -0.71}, "charges_of_unlike_sites_e": {"F1": -0.89, "F2": -0.62}, "mean_basin_volumes_Å3": {"Rb": 23.5, "Li": 3.4, "Pd": 10.2, "F": 15.3}}, "ground_state": {"method": "r²SCAN", "program": "our DFT code", "energy_above_hull_meV_per_atom": 18, "magnetic_order": "none"}, "run_times": {"this_property": ["Our DFT code, r²SCAN single point with Bader charges (15 atoms, 240 k-points): 22 s on 4 vCPUs (Intel Xeon)."]}}